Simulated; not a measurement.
{"formula": "LaNiGe2", "space_group": "Cmmm", "property": "relaxed structure and formation energy", "method": {"name": "r²SCAN", "program": "dft", "known_error": "On alloys and other crystals with few anions or none in our tests, it missed measured formation enthalpies by 0.05 eV per atom and volumes by 1.5% on average. Its competing phases and elements may have used any of our builds. Put on one zero, their energies agreed within 0.13 meV per atom in nine of ten, but about one magnetic run in fifty ended in another state."}, "notes": ["A learned potential took the relaxation's first steps, and DFT finished it. No distortion of lower symmetry was looked for, except any that an order of spins or orbitals brings, so the crystal may be unstable against one.", "The hull is built from a list of measured and predicted phases of these elements, in the same method. Most of those were relaxed by a learned potential and then loosely by DFT, which in a few left the potential's cell as it was.", "In our tests the cohesive energies of 22 transition metals missed by 0.4 eV per atom on average, and a compound carries its elements' errors in proportion.", "The states at the Fermi level are averaged over about 0.1 eV.", "A label such as Ge1 counts that element's sites, in the structure's order.", "The formation energy is relative to double hcp La, ferromagnetic fcc Ni and diamond Ge."], "structure": {"cell": {"a": 4.209, "b": 17.087, "c": 4.327}, "sites": [["La", "4i", 0, 0.3556, 0], ["Ni", "4j", 0, 0.0715, 0.5], ["Ge", "2a", 0, 0, 0], ["Ge", "2c", 0.5, 0, 0.5], ["Ge", "4j", 0, 0.2083, 0.5]], "relaxed_in": "r²SCAN", "before_relaxation": {"source": "a calculated one from the Alexandria database", "space_group": "Cmmm", "cell": {"a": 4.241, "b": 17.254, "c": 4.319}, "sites": [["La", "4i", 0, 0.3558, 0], ["Ni", "4j", 0, 0.0724, 0.5], ["Ge", "2a", 0, 0, 0], ["Ge", "2c", 0.5, 0, 0.5], ["Ge", "4j", 0, 0.2084, 0.5]]}}, "values": {"formation_energy_eV_per_atom": -0.747, "energy_above_hull_meV_per_atom": 63, "cohesive_energy_eV_per_atom": 4.83, "band_gap_eV": 0.0, "states_at_fermi_level_per_eV_per_atom": 0.46, "unenhanced_sommerfeld_coefficient_mJ_per_K2_per_mol_of_atoms": 1.09, "density_g_per_cm3": 7.32, "volume_Å3_per_atom": 19.45, "magnetic_order": "none", "dimensions_of_bonding": 3, "is_polar": false, "nearest_neighbours_Å": {"Ni–Ge": 2.34, "La–Ge": 3.21}, "neighbours": {"La": "10 Ge at 3.21 to 3.32 Å and 4 Ni at 3.26 Å", "Ni": "5 Ge (1 at 2.34, 2 at 2.43 and 2 at 2.48 Å), 1 Ni at 2.45 Å and 4 La at 3.26 Å", "Ge1": "4 Ni at 2.48 Å, 4 Ge at 3.02 Å and 4 La at 3.24 Å", "Ge2": "4 Ni at 2.43 Å, 4 Ge at 3.02 Å and 4 La at 3.28 Å", "Ge3": "1 Ni at 2.34 Å, 2 Ge at 2.54 Å and 6 La (4 at 3.21 and 2 at 3.32 Å)"}, "lowest_mixture_of_other_formulas": [{"formula": "La4Ni3Ge8", "space_group": "Pmm2", "share_of_atoms": 0.75, "formation_energy_eV_per_atom": -0.783, "structure_is_by_analogy": true}, {"formula": "LaNi2Ge2", "space_group": "I4/mmm", "share_of_atoms": 0.25, "formation_energy_eV_per_atom": -0.701, "structure_is_from": "the Materials Project"}], "energy_above_that_mixture_meV_per_atom": 16}, "notes_on_the_results": {"notes": ["The crystal lies 63 meV per atom above another structure of this formula, one from the Materials Project in space group Cmcm. That structure has a formation energy of −0.809 eV per atom and 19.3 Å³ per atom, and is listed with 8 atoms in its primitive cell. On its own mesh of k-points, that structure's gap is zero in r²SCAN. The Materials Project or the COD lists a sample in that space group.", "No lower state came from starting with parallel or opposed spins."]}, "run_times": {"relaxation_and_ground_state": ["The learned potential PET-OMat, first guess at the structure, which DFT may not use (8 atoms): 12 s on 4 vCPUs (AMD EPYC).", "r²SCAN single point, 10 runs (8 atoms): from 14 s (216 k-points, light settings) to 42 s (216 k-points, spin-polarised, light settings) on 4 vCPUs (Intel Xeon), summing to 4.0 min.", "r²SCAN single point, 4 runs (16 atoms, spin-polarised, light settings): from 11 s (135 k-points) to 20 s (144 k-points) on 16 vCPUs (Intel Xeon), summing to 68 s.", "r²SCAN relaxation (8 atoms, 280 k-points, 5 steps): 6 s on 16 vCPUs (AMD EPYC).", "r²SCAN single point with band energies (8 atoms, 320 k-points, bands at 239 k-points): 14 s on 16 vCPUs (Intel Xeon).", "Together these used 40 vCPU-minutes."]}}